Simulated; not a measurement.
{"material": "Ni₃B on Ge(110)", "family": "metallic compounds on silicon and germanium", "design": {"semiconductor": "Ge", "face": "(110)", "contact": "Ni3B"}, "name": "Ni₃B on Ge(110)", "semiconductor": "Ge", "semiconductor_face": "(110)", "contact": "Ni3B", "contact_structure": "relaxed from COD 8102955", "contact_space_group": "Pnma", "spin": "none, so any magnetic order is left out", "terminating_element": null, "segregated_element": null, "method": "Periodic cells of alternating semiconductor and contact, each with two interfaces and its own orientation of the contact, which takes the strain. The learned potential PET-MAD chose each cell's endings and arrangement. Our DFT code then relaxed all but the semiconductor's middle in r²SCAN (PAW, 480 eV). A barrier joins r²SCAN's Fermi level to the bulk's HSE06 band edges through the electrostatic potential in that middle, with spin–orbit coupling in the valence edge. It and the interface energy are means of the cell's two interfaces. The interface energy is against the bulk semiconductor and the strained contact, whose strain energy is the learned potential's, at the chemical potentials given, which are in the middle of any range that is left free, and against the pure element for any added atoms. That with no reservoir has each cell at the potentials that favour it least, of those that the two crystals allow. A relaxation has settled once its forces are under 0.12 eV/Å and the next step promises under 0.03 eV, or once they are under 0.35 eV/Å and two steps have gained under 0.03 eV.", "check_against_measurements": {"summary": "This method failed its comparison with measurements on such contacts. Against published barriers of 12 compound contacts on Si and Ge, half of them sputtered nitrides and most with one reading, it was 0.30 eV off (root mean square). The difference between two contacts was 0.36 eV off, which is worse than the 0.26 eV of predicting none, and had the right sign in only 7 of 18 pairs that differ by 0.2 eV or more. Three of the nitrides, including the worst miss, had an amorphous layer at the interface, which the calculation lacks, but it fails without them too. SiGe and interface energies are unchecked. So these values are this method's, and aren't known to be a real contact's.", "properties": {}}, "known_limit": "In the comparison with measurements, six of the seven contacts on Ge whose electron barriers were calculated under 0.35 eV measure 0.49 to 0.60 eV. So a low calculated electron barrier on Ge, or a high one for holes, is probably not a real contact's.", "notes": ["every interface is clean and at 0 K; the search lets the outer 3 to 4 Å of each crystal mix, which for a reactive metal can take up most or all of the contact, as that may be only 11 Å thick", "the search is short and can miss the lowest arrangement, and the barriers have no image lowering or band bending", "the k-mesh is shifted to leave out the zone's centre, so states at a band's very edge aren't sampled; a negative barrier means that the Fermi level lies in the band, and its size is rough", "VASP supplied the band edges' small steps from the k-mesh to the true extrema, and the spin–orbit shift"], "caution": "Some of these results are doubtful; see the notes after them.", "electron_barrier_eV": 0.58, "hole_barrier_eV": 0.07, "hse06_band_gap_eV": 0.65, "interface_energy_J_per_m2": 0.72, "interface_energy_with_no_reservoir_J_per_m2": 0.89, "values_are": "means over the cells", "cells_without_a_result": 0, "barrier_standard_error_eV": 0.1, "barrier_standard_error_is": "from the 0.14 eV by which such a contact's cells usually scatter", "chemical_potentials_against_the_elements_eV": {"Ge": 0.0, "Ni": -0.16, "B": -0.48}, "cells": [{"contact_face": "(010)", "contact_strains_percent": [3.3, -1.2], "area_angstrom2": 91.1, "formula": "B40Ge103Ni135", "electron_barrier_eV": 0.64, "hole_barrier_eV": 0.01, "interface_energy_J_per_m2": 0.73, "k_mesh": [4, 2, 1], "largest_force_eV_per_angstrom": 0.077, "relaxation_settled": true, "thickest_mixed_layer_angstrom": 2.5, "contact_atoms": 175, "contact_atoms_over_3.6_angstrom_from_the_semiconductors": 114, "structure_from_the_learned_potential": {"lattice_angstrom": [[4.013, 5.676, 0.0], [-12.04, 5.676, 0.0], [-2.46, -1.018, 43.239]], "species": ["Ni", "Ni", "Ni", "Ni", "Ni", "Ni", "Ni", "Ni", "B", "B", "B", "B", "Ni", "Ni", "Ni", "B", "Ni", "Ni", "B", "B", "Ni", "Ni", "B", "Ni", "Ni", "Ni", "Ni", "Ni", "Ni", "Ni", "Ni", "Ni", "Ge", "Ni", "Ni", "Ni", "Ni", "Ni", "Ge", "Ge", "Ge", "Ge", "Ge", "Ge", "Ge", "Ni", "Ge", "Ge", "Ge", "Ge", "Ge", "Ge", "Ge", "Ge", "Ge", "Ge", "Ge", "Ge", "Ge", "Ge", "Ge", "Ge", "Ge", "Ge", "Ge", "Ge", "Ge", "Ge", "Ge", "Ge", "Ge", "Ge", "Ge", "Ge", "Ge", "Ge", "Ge", "Ge", "Ge", "Ge", "Ge", "Ge", "Ge", "Ge", "Ge", "Ge", "Ge", "Ge", "Ge", "Ge", "Ge", "Ge", "Ge", "Ge", "Ge", "Ge", "Ge", "Ge", "Ge", "Ge", "Ge", "Ge", "Ge", "Ge", "Ge", "Ge", "Ge", "Ge", "Ge", "Ge", "Ge", "Ge", "Ge", "Ge", "Ge", "Ge", "Ge", "Ge", "Ge", "Ge", "Ge", "Ge", "Ge", "Ge", "Ge", "Ge", "Ge", "Ge", "Ge", "Ge", "Ge", "Ge", "Ni", "Ge", "Ni", "Ni", "Ni", "Ge", "Ge", "Ni", "Ge", "Ge", "Ni", "Ni", "Ge", "Ge", "Ni", "Ge", "Ni", "Ge", "Ni", "Ni", "Ni", "Ni", "Ni", "Ni", "Ni", "Ni", "B", "Ni", "Ni", "Ni", "Ni", "Ni", "B", "Ni", "Ni", "B", "Ni", "B", "B", "B", "B", "B", "Ni", "Ni", "Ni", "Ni", "Ni", "Ni", "Ni", "Ni", "Ni", "Ni", "Ni", "Ni", "Ni", "Ni", "Ni", "Ni", "Ni", "Ni", "Ni", "Ni", "Ni", "Ni", "Ni", "Ni", "B", "B", "B", "B", "B", "B", "B", "B", "Ni", "Ni", "Ni", "Ni", "Ni", "Ni", "Ni", "Ni", "Ni", "Ni", "Ni", "Ni", "Ni", "Ni", "Ni", "Ni", "Ni", "Ni", "Ni", "Ni", "Ni", "Ni", "Ni", "Ni", "B", "B", "B", "B", "B", "B", "B", "B", "Ni", "Ni", "Ni", "Ni", "Ni", "Ni", "Ni", "Ni", "Ni", "Ni", "Ni", "Ni", "Ni", "Ni", "Ni", "Ni", "Ni", "Ni", "Ni", "Ni", "Ni", "Ni", "Ni", "Ni", "B", "B", "B", "B", "B", "B", "B", "B", "Ni", "Ni", "Ni", "Ni", "Ni", "Ni", "Ni", "Ni"], "cartesian_positions_angstrom": [[-1.49, 2.188, -16.568], [-7.516, 5.003, -16.537], [0.822, 3.683, -16.54], [-2.57, 6.427, -16.515], [-5.15, 6.551, -16.505], [-8.567, 9.218, -16.465], [-4.075, 2.341, -16.476], [-10.131, 5.17, -16.433], [-5.856, 5.0, -15.435], [-6.92, 9.354, -15.407], [-0.987, 6.668, -15.398], [0.135, 2.023, -15.351], [-1.236, 4.593, -15.407], [-4.965, 8.961, -15.376], [0.971, 6.047, -15.284], [-2.694, 3.136, -15.243], [-9.921, 7.567, -15.246], [-7.191, 7.275, -15.246], [-3.828, 7.36, -15.228], [2.204, 4.424, -15.209], [-6.238, 2.964, -15.255], [3.821, 5.658, -15.194], [-8.759, 5.936, -15.192], [-3.888, 4.678, -15.192], [-1.523, 1.911, -14.216], [0.641, 3.617, -14.188], [-7.356, 4.957, -14.133], [-5.17, 6.354, -14.032], [-2.486, 6.504, -13.95], [-4.138, 2.302, -13.938], [-8.257, 9.136, -13.88], [-10.075, 4.844, -13.838], [-0.342, 5.7, -13.277], [-2.21, 4.052, -13.296], [-8.69, 6.808, -13.242], [0.625, 1.385, -13.262], [-4.069, 8.415, -13.251], [2.149, 5.29, -13.221], [-6.458, 7.792, -12.771], [-4.277, 4.727, -12.598], [-1.952, 8.328, -12.367], [-7.758, 10.727, -12.228], [-9.927, 8.546, -12.199], [-8.432, 4.691, -12.093], [-1.448, 2.292, -11.985], [0.123, 3.993, -11.878], [-6.059, 7.16, -10.239], [-4.054, 5.691, -10.229], [-1.981, 7.079, -10.152], [-0.044, 5.489, -10.136], [-9.99, 7.272, -9.974], [-8.056, 5.742, -9.932], [-2.041, 1.241, -9.892], [-11.928, 5.718, -9.877], [-4.037, 4.303, -8.126], [-1.992, 8.479, -8.094], [-5.991, 8.449, -8.092], [-2.04, 2.841, -8.028], [-8.019, 4.22, -8.014], [-0.038, 4.264, -8.011], [-7.956, 9.891, -7.971], [2.008, 2.924, -7.95], [-6.02, 7.095, -6.02], [-2.007, 7.095, -6.02], [-10.033, 7.095, -6.02], [-2.007, 1.419, -6.02], [-8.027, 5.676, -6.02], [-4.013, 5.676, -6.02], [0.0, 0.0, -6.02], [0.0, 5.676, -6.02], [-8.027, 4.257, -4.013], [-4.013, 4.257, -4.013], [-8.027, 9.932, -4.013], [0.0, 4.257, -4.013], [-6.02, 8.514, -4.013], [-6.02, 2.838, -4.013], [2.007, 2.838, -4.013], [-2.007, 2.838, -4.013], [-6.02, 7.095, -2.007], [-2.007, 7.095, -2.007], [-10.033, 7.095, -2.007], [-2.007, 1.419, -2.007], [-8.027, 5.676, -2.007], [-4.013, 5.676, -2.007], [0.0, 0.0, -2.007], [0.0, 5.676, -2.007], [-8.027, 4.257, 0.0], [-4.013, 4.257, 0.0], [-8.027, 9.932, 0.0], [0.0, 4.257, 0.0], [-6.02, 8.514, 0.0], [-6.02, 2.838, 0.0], [2.007, 2.838, 0.0], [-2.007, 2.838, 0.0], [-6.02, 7.095, 2.007], [-2.007, 7.095, 2.007], [-10.033, 7.095, 2.007], [-2.007, 1.419, 2.007], [-8.027, 5.676, 2.007], [-4.013, 5.676, 2.007], [0.0, 0.0, 2.007], [0.0, 5.676, 2.007], [-8.027, 4.257, 4.013], [-4.013, 4.257, 4.013], [-8.027, 9.932, 4.013], [0.0, 4.257, 4.013], [-6.02, 8.514, 4.013], [-6.02, 2.838, 4.013], [2.007, 2.838, 4.013], [-2.007, 2.838, 4.013], [-6.02, 7.095, 6.02], [-2.007, 7.095, 6.02], [-10.033, 7.095, 6.02], [-2.007, 1.419, 6.02], [-8.027, 5.676, 6.02], [-4.013, 5.676, 6.02], [0.0, 0.0, 6.02], [0.0, 5.676, 6.02], [2.006, 2.992, 7.892], [-8.046, 4.243, 7.925], [-1.963, 2.853, 8.009], [-5.979, 8.432, 8.021], [-7.952, 9.941, 8.036], [-6.022, 2.878, 8.03], [-3.983, 4.247, 8.156], [0.018, 4.434, 8.273], [-2.256, 1.167, 9.799], [-9.9, 7.375, 9.93], [0.084, 0.204, 9.978], [-8.474, 5.119, 10.174], [-5.854, 6.995, 10.076], [-2.569, 8.31, 10.459], [0.373, 5.101, 10.534], [-4.192, 4.739, 10.7], [-5.26, 8.914, 11.345], [-7.941, 7.166, 11.334], [-6.442, 5.027, 11.413], [0.45, 2.84, 11.52], [-7.486, 9.606, 11.649], [-3.96, 6.826, 11.663], [-1.329, 6.278, 11.751], [-2.828, 2.588, 11.791], [-5.08, 3.128, 12.338], [0.067, 0.548, 12.445], [1.865, 5.525, 12.716], [-9.644, 6.501, 12.792], [-2.821, 4.743, 12.769], [-6.154, 7.369, 12.954], [-0.223, 4.52, 12.936], [-3.539, 9.062, 12.932], [-5.018, 5.443, 13.639], [-5.932, 9.81, 13.675], [-1.531, 2.482, 13.664], [0.139, 6.97, 13.666], [-8.618, 9.732, 13.729], [-7.659, 5.628, 13.707], [-2.492, 7.082, 13.73], [1.096, 2.517, 13.783], [-3.361, 5.519, 14.812], [-3.66, 3.467, 14.843], [-4.669, 7.714, 14.893], [-0.376, 0.768, 14.934], [-6.374, 3.758, 14.911], [-7.391, 7.972, 14.957], [-0.258, 3.557, 14.93], [1.334, 4.82, 14.956], [-1.409, 5.17, 14.924], [-7.278, 10.518, 15.047], [-9.736, 6.237, 15.076], [-9.392, 8.303, 15.068], [-2.339, 1.196, 15.06], [-1.183, 7.832, 15.046], [-6.221, 6.327, 15.077], [-8.389, 4.112, 15.09], [-1.592, 2.692, 16.134], [-4.868, 5.406, 16.141], [-2.629, 6.943, 16.163], [0.063, 6.811, 16.171], [-8.67, 9.767, 16.205], [-5.968, 9.626, 16.204], [1.008, 2.546, 16.205], [-7.62, 5.554, 16.197], [-3.811, 8.901, 16.972], [-8.855, 7.482, 17.008], [2.197, 6.053, 16.994], [-2.773, 4.624, 16.961], [-5.142, 3.095, 16.959], [-6.12, 7.323, 16.994], [-11.213, 5.902, 17.025], [-0.153, 4.517, 16.98], [-6.359, 4.905, 18.193], [-7.392, 9.124, 18.221], [-0.379, 2.054, 18.216], [-1.368, 6.322, 18.198], [-9.112, 5.226, 18.216], [1.9, 3.781, 18.224], [-3.084, 2.378, 18.197], [-4.067, 6.628, 18.202], [-4.386, 4.583, 18.18], [-5.41, 8.853, 18.21], [-10.447, 7.403, 18.23], [0.6, 6.004, 18.211], [-2.51, 7.943, 18.195], [-7.533, 6.522, 18.217], [3.474, 5.054, 18.242], [-1.52, 3.668, 18.21], [-5.142, 3.101, 19.409], [-6.137, 7.349, 19.428], [-11.187, 5.919, 19.445], [-0.139, 4.512, 19.427], [-3.805, 8.9, 19.423], [-8.843, 7.465, 19.45], [2.195, 6.052, 19.443], [-2.807, 4.642, 19.424], [-4.947, 5.405, 20.222], [-5.952, 9.659, 20.228], [1.054, 2.558, 20.242], [0.059, 6.827, 20.222], [-7.616, 5.533, 20.226], [-8.646, 9.778, 20.244], [-1.61, 2.69, 20.239], [-2.603, 6.955, 20.232], [-6.395, 3.73, 21.443], [-7.4, 7.986, 21.452], [-0.386, 0.875, 21.466], [-1.376, 5.146, 21.452], [-3.668, 3.406, 21.444], [-4.665, 7.67, 21.449], [-9.695, 6.227, 21.459], [1.338, 4.821, 21.462], [-6.236, 6.375, 21.45], [-7.255, 10.607, 21.463], [-0.228, 3.528, 21.465], [-1.224, 7.791, 21.455], [-8.369, 4.043, 21.449], [-9.379, 8.276, 21.461], [-2.355, 1.193, 21.452], [-3.348, 5.455, 21.442], [-7.627, 5.532, 22.661], [-8.644, 9.774, 22.683], [-1.61, 2.678, 22.675], [-2.611, 6.948, 22.669], [-4.941, 5.41, 22.672], [-5.951, 9.653, 22.683], [1.065, 2.557, 22.692], [0.068, 6.815, 22.676], [-3.806, 8.895, 23.474], [-8.832, 7.469, 23.47], [2.204, 6.039, 23.493], [-2.802, 4.632, 23.454], [-5.149, 3.092, 23.464], [-6.152, 7.347, 23.473], [-11.18, 5.912, 23.487], [-0.135, 4.5, 23.494], [-6.392, 4.906, 24.677], [-7.391, 9.146, 24.708], [-0.373, 2.041, 24.703], [-1.359, 6.316, 24.689], [-9.101, 5.216, 24.693], [1.931, 3.787, 24.737], [-3.091, 2.375, 24.681], [-4.081, 6.65, 24.708], [-4.42, 4.609, 24.661], [-5.404, 8.838, 24.698], [-10.444, 7.418, 24.685], [0.611, 5.983, 24.712], [-2.509, 7.931, 24.694], [-7.543, 6.522, 24.701], [3.504, 5.082, 24.728], [-1.524, 3.669, 24.712], [-5.145, 3.128, 25.892], [-6.148, 7.352, 25.901], [-11.151, 5.936, 25.929], [-0.142, 4.5, 25.95], [-3.801, 8.891, 25.934], [-8.868, 7.476, 25.917], [2.197, 6.019, 25.957], [-2.827, 4.69, 25.88]]}, "structure_relaxed_in_r2scan": {"lattice_angstrom": [[4.013, 5.676, 0.0], [-12.04, 5.676, 0.0], [-2.466, -1.003, 43.225]], "species": ["Ni", "Ni", "Ni", "Ni", "Ni", "Ni", "Ni", "Ni", "B", "B", "B", "B", "Ni", "Ni", "Ni", "B", "Ni", "Ni", "B", "B", "Ni", "Ni", "B", "Ni", "Ni", "Ni", "Ni", "Ni", "Ni", "Ni", "Ni", "Ni", "Ge", "Ni", "Ni", "Ni", "Ni", "Ni", "Ge", "Ge", "Ge", "Ge", "Ge", "Ge", "Ge", "Ni", "Ge", "Ge", "Ge", "Ge", "Ge", "Ge", "Ge", "Ge", "Ge", "Ge", "Ge", "Ge", "Ge", "Ge", "Ge", "Ge", "Ge", "Ge", "Ge", "Ge", "Ge", "Ge", "Ge", "Ge", "Ge", "Ge", "Ge", "Ge", "Ge", "Ge", "Ge", "Ge", "Ge", "Ge", "Ge", "Ge", "Ge", "Ge", "Ge", "Ge", "Ge", "Ge", "Ge", "Ge", "Ge", "Ge", "Ge", "Ge", "Ge", "Ge", "Ge", "Ge", "Ge", "Ge", "Ge", "Ge", "Ge", "Ge", "Ge", "Ge", "Ge", "Ge", "Ge", "Ge", "Ge", "Ge", "Ge", "Ge", "Ge", "Ge", "Ge", "Ge", "Ge", "Ge", "Ge", "Ge", "Ge", "Ge", "Ge", "Ge", "Ge", "Ge", "Ge", "Ge", "Ge", "Ge", "Ni", "Ge", "Ni", "Ni", "Ni", "Ge", "Ge", "Ni", "Ge", "Ge", "Ni", "Ni", "Ge", "Ge", "Ni", "Ge", "Ni", "Ge", "Ni", "Ni", "Ni", "Ni", "Ni", "Ni", "Ni", "Ni", "B", "Ni", "Ni", "Ni", "Ni", "Ni", "B", "Ni", "Ni", "B", "Ni", "B", "B", "B", "B", "B", "Ni", "Ni", "Ni", "Ni", "Ni", "Ni", "Ni", "Ni", "Ni", "Ni", "Ni", "Ni", "Ni", "Ni", "Ni", "Ni", "Ni", "Ni", "Ni", "Ni", "Ni", "Ni", "Ni", "Ni", "B", "B", "B", "B", "B", "B", "B", "B", "Ni", "Ni", "Ni", "Ni", "Ni", "Ni", "Ni", "Ni", "Ni", "Ni", "Ni", "Ni", "Ni", "Ni", "Ni", "Ni", "Ni", "Ni", "Ni", "Ni", "Ni", "Ni", "Ni", "Ni", "B", "B", "B", "B", "B", "B", "B", "B", "Ni", "Ni", "Ni", "Ni", "Ni", "Ni", "Ni", "Ni", "Ni", "Ni", "Ni", "Ni", "Ni", "Ni", "Ni", "Ni", "Ni", "Ni", "Ni", "Ni", "Ni", "Ni", "Ni", "Ni", "B", "B", "B", "B", "B", "B", "B", "B", "Ni", "Ni", "Ni", "Ni", "Ni", "Ni", "Ni", "Ni"], "cartesian_positions_angstrom": [[-1.483, 2.18, -16.554], [-7.505, 4.988, -16.511], [0.823, 3.661, -16.525], [-2.544, 6.426, -16.511], [-5.157, 6.535, -16.492], [-8.554, 9.208, -16.455], [-4.066, 2.333, -16.46], [-10.116, 5.142, -16.417], [-5.836, 4.982, -15.411], [-6.913, 9.333, -15.382], [-0.971, 6.66, -15.383], [0.142, 2.02, -15.353], [-1.212, 4.572, -15.409], [-4.953, 8.939, -15.352], [0.985, 6.032, -15.286], [-2.696, 3.148, -15.229], [-9.909, 7.568, -15.242], [-7.186, 7.259, -15.236], [-3.81, 7.332, -15.227], [2.211, 4.402, -15.194], [-6.229, 2.954, -15.242], [3.829, 5.647, -15.197], [-8.752, 5.926, -15.179], [-3.855, 4.729, -15.21], [-1.518, 1.91, -14.213], [0.66, 3.614, -14.173], [-7.334, 4.933, -14.115], [-5.165, 6.367, -14.027], [-2.461, 6.508, -13.934], [-4.119, 2.279, -13.945], [-8.255, 9.13, -13.856], [-10.091, 4.854, -13.849], [-0.34, 5.678, -13.259], [-2.228, 4.044, -13.321], [-8.678, 6.782, -13.248], [0.61, 1.371, -13.275], [-4.044, 8.401, -13.229], [2.162, 5.303, -13.228], [-6.454, 7.823, -12.763], [-4.288, 4.725, -12.556], [-1.913, 8.37, -12.366], [-7.752, 10.711, -12.209], [-9.927, 8.51, -12.198], [-8.457, 4.687, -12.088], [-1.476, 2.303, -11.98], [0.135, 3.965, -11.853], [-6.077, 7.16, -10.229], [-4.051, 5.706, -10.206], [-1.983, 7.092, -10.151], [-0.05, 5.494, -10.127], [-10.011, 7.277, -9.948], [-8.082, 5.738, -9.922], [-2.051, 1.239, -9.888], [-11.946, 5.723, -9.868], [-4.043, 4.304, -8.111], [-1.999, 8.484, -8.085], [-6.004, 8.457, -8.082], [-2.048, 2.841, -8.021], [-8.028, 4.219, -8.002], [-0.055, 4.267, -8.004], [-7.967, 9.896, -7.962], [1.992, 2.936, -7.939], [-6.02, 7.095, -6.02], [-2.007, 7.095, -6.02], [-10.033, 7.095, -6.02], [-2.007, 1.419, -6.02], [-8.027, 5.676, -6.02], [-4.013, 5.676, -6.02], [0.0, 0.0, -6.02], [0.0, 5.676, -6.02], [-8.027, 4.257, -4.013], [-4.013, 4.257, -4.013], [-8.027, 9.932, -4.013], [0.0, 4.257, -4.013], [-6.02, 8.514, -4.013], [-6.02, 2.838, -4.013], [2.007, 2.838, -4.013], [-2.007, 2.838, -4.013], [-6.02, 7.095, -2.007], [-2.007, 7.095, -2.007], [-10.033, 7.095, -2.007], [-2.007, 1.419, -2.007], [-8.027, 5.676, -2.007], [-4.013, 5.676, -2.007], [0.0, 0.0, -2.007], [0.0, 5.676, -2.007], [-8.027, 4.257, 0.0], [-4.013, 4.257, 0.0], [-8.027, 9.932, 0.0], [0.0, 4.257, 0.0], [-6.02, 8.514, 0.0], [-6.02, 2.838, 0.0], [2.007, 2.838, 0.0], [-2.007, 2.838, 0.0], [-6.02, 7.095, 2.007], [-2.007, 7.095, 2.007], [-10.033, 7.095, 2.007], [-2.007, 1.419, 2.007], [-8.027, 5.676, 2.007], [-4.013, 5.676, 2.007], [0.0, 0.0, 2.007], [0.0, 5.676, 2.007], [-8.027, 4.257, 4.013], [-4.013, 4.257, 4.013], [-8.027, 9.932, 4.013], [0.0, 4.257, 4.013], [-6.02, 8.514, 4.013], [-6.02, 2.838, 4.013], [2.007, 2.838, 4.013], [-2.007, 2.838, 4.013], [-6.02, 7.095, 6.02], [-2.007, 7.095, 6.02], [-10.033, 7.095, 6.02], [-2.007, 1.419, 6.02], [-8.027, 5.676, 6.02], [-4.013, 5.676, 6.02], [0.0, 0.0, 6.02], [0.0, 5.676, 6.02], [2.012, 2.985, 7.88], [-8.051, 4.252, 7.918], [-1.962, 2.825, 8.024], [-5.985, 8.434, 8.018], [-7.958, 9.94, 8.021], [-6.034, 2.885, 8.032], [-3.981, 4.233, 8.145], [0.017, 4.402, 8.248], [-2.264, 1.137, 9.819], [-9.924, 7.375, 9.92], [0.08, 0.182, 9.953], [-8.471, 5.198, 10.118], [-5.899, 7.038, 10.095], [-2.558, 8.283, 10.478], [0.328, 5.073, 10.513], [-4.213, 4.732, 10.678], [-5.145, 8.977, 11.317], [-7.969, 7.21, 11.343], [-6.468, 5.048, 11.403], [0.465, 2.867, 11.506], [-7.404, 9.64, 11.629], [-4.0, 6.808, 11.664], [-1.343, 6.276, 11.751], [-2.856, 2.585, 11.783], [-5.088, 3.17, 12.348], [0.078, 0.585, 12.421], [1.879, 5.588, 12.811], [-9.644, 6.472, 12.797], [-2.848, 4.737, 12.778], [-6.155, 7.425, 12.939], [-0.197, 4.527, 12.946], [-3.528, 9.059, 12.968], [-5.011, 5.475, 13.644], [-5.917, 9.8, 13.672], [-1.526, 2.456, 13.642], [0.121, 6.994, 13.658], [-8.6, 9.716, 13.701], [-7.627, 5.643, 13.687], [-2.492, 7.08, 13.727], [1.091, 2.502, 13.773], [-3.363, 5.541, 14.83], [-3.645, 3.475, 14.851], [-4.646, 7.71, 14.906], [-0.372, 0.748, 14.948], [-6.341, 3.78, 14.912], [-7.381, 7.987, 14.969], [-0.269, 3.553, 14.92], [1.351, 4.772, 14.992], [-1.403, 5.182, 14.917], [-7.267, 10.502, 15.027], [-9.733, 6.234, 15.082], [-9.398, 8.307, 15.067], [-2.342, 1.164, 15.042], [-1.179, 7.836, 15.042], [-6.217, 6.346, 15.079], [-8.376, 4.135, 15.085], [-1.598, 2.678, 16.119], [-4.876, 5.418, 16.153], [-2.609, 6.949, 16.17], [0.068, 6.817, 16.164], [-8.654, 9.764, 16.2], [-5.952, 9.642, 16.21], [0.993, 2.523, 16.203], [-7.608, 5.562, 16.199], [-3.806, 8.899, 16.969], [-8.868, 7.479, 17.009], [2.193, 6.042, 16.996], [-2.789, 4.614, 16.959], [-5.132, 3.099, 16.968], [-6.132, 7.333, 16.999], [-11.222, 5.896, 17.036], [-0.165, 4.502, 16.979], [-6.369, 4.896, 18.195], [-7.399, 9.114, 18.223], [-0.396, 2.037, 18.223], [-1.375, 6.304, 18.199], [-9.124, 5.223, 18.217], [1.887, 3.775, 18.215], [-3.086, 2.362, 18.194], [-4.081, 6.632, 18.204], [-4.392, 4.587, 18.189], [-5.404, 8.845, 18.21], [-10.454, 7.395, 18.232], [0.6, 5.985, 18.211], [-2.508, 7.939, 18.192], [-7.54, 6.522, 18.216], [3.471, 5.051, 18.244], [-1.526, 3.662, 18.204], [-5.148, 3.1, 19.41], [-6.147, 7.35, 19.431], [-11.194, 5.917, 19.451], [-0.15, 4.507, 19.425], [-3.803, 8.886, 19.424], [-8.848, 7.455, 19.452], [2.189, 6.033, 19.447], [-2.811, 4.622, 19.426], [-4.938, 5.414, 20.221], [-5.943, 9.665, 20.229], [1.058, 2.562, 20.241], [0.063, 6.83, 20.221], [-7.614, 5.529, 20.231], [-8.641, 9.771, 20.245], [-1.609, 2.682, 20.244], [-2.597, 6.948, 20.228], [-6.382, 3.742, 21.444], [-7.393, 7.993, 21.454], [-0.375, 0.882, 21.471], [-1.367, 5.152, 21.452], [-3.66, 3.409, 21.448], [-4.658, 7.672, 21.448], [-9.687, 6.233, 21.46], [1.343, 4.817, 21.463], [-6.233, 6.374, 21.447], [-7.25, 10.607, 21.462], [-0.228, 3.523, 21.463], [-1.22, 7.794, 21.451], [-8.363, 4.044, 21.452], [-9.38, 8.285, 21.466], [-2.352, 1.189, 21.453], [-3.344, 5.46, 21.446], [-7.618, 5.531, 22.662], [-8.634, 9.776, 22.682], [-1.604, 2.675, 22.674], [-2.601, 6.951, 22.665], [-4.936, 5.426, 22.675], [-5.949, 9.664, 22.683], [1.066, 2.568, 22.695], [0.068, 6.824, 22.674], [-3.814, 8.886, 23.472], [-8.84, 7.458, 23.471], [2.19, 6.025, 23.492], [-2.805, 4.624, 23.452], [-5.156, 3.1, 23.468], [-6.161, 7.353, 23.475], [-11.182, 5.918, 23.491], [-0.143, 4.504, 23.494], [-6.405, 4.896, 24.682], [-7.396, 9.14, 24.712], [-0.387, 2.022, 24.704], [-1.367, 6.317, 24.687], [-9.113, 5.209, 24.696], [1.925, 3.781, 24.74], [-3.102, 2.37, 24.675], [-4.086, 6.652, 24.708], [-4.425, 4.614, 24.652], [-5.407, 8.832, 24.702], [-10.449, 7.418, 24.689], [0.606, 5.978, 24.717], [-2.512, 7.938, 24.695], [-7.55, 6.524, 24.698], [3.501, 5.088, 24.723], [-1.526, 3.661, 24.705], [-5.151, 3.134, 25.892], [-6.156, 7.346, 25.901], [-11.154, 5.929, 25.93], [-0.15, 4.495, 25.941], [-3.809, 8.884, 25.936], [-8.873, 7.47, 25.918], [2.19, 5.999, 25.959], [-2.828, 4.684, 25.868]]}}, {"contact_face": "(100)", "contact_strains_percent": [6.8, -0.1], "area_angstrom2": 91.1, "formula": "B31Ge104Ni102", "electron_barrier_eV": 0.52, "hole_barrier_eV": 0.13, "interface_energy_J_per_m2": 0.71, "k_mesh": [4, 2, 1], "largest_force_eV_per_angstrom": 0.031, "relaxation_settled": true, "thickest_mixed_layer_angstrom": 0.0, "contact_atoms": 133, "contact_atoms_over_3.6_angstrom_from_the_semiconductors": 84, "structure_from_the_learned_potential": {"lattice_angstrom": [[8.027, 0.0, 0.0], [0.0, 11.351, 0.0], [2.261, 2.571, 39.795]], "species": ["Ni", "Ni", "Ni", "Ni", "Ni", "Ni", "B", "B", "B", "Ni", "Ni", "Ni", "Ni", "Ni", "Ni", "B", "B", "B", "Ni", "Ni", "Ni", "Ni", "Ni", "Ni", "Ni", "Ni", "Ni", "Ni", "Ni", "Ni", "Ge", "Ge", "Ge", "Ge", "Ge", "Ge", "Ge", "Ge", "Ge", "Ge", "Ge", "Ge", "Ge", "Ge", "Ge", "Ge", "Ge", "Ge", "Ge", "Ge", "Ge", "Ge", "Ge", "Ge", "Ge", "Ge", "Ge", "Ge", "Ge", "Ge", "Ge", "Ge", "Ge", "Ge", "Ge", "Ge", "Ge", "Ge", "Ge", "Ge", "Ge", "Ge", "Ge", "Ge", "Ge", "Ge", "Ge", "Ge", "Ge", "Ge", "Ge", "Ge", "Ge", "Ge", "Ge", "Ge", "Ge", "Ge", "Ge", "Ge", "Ge", "Ge", "Ge", "Ge", "Ge", "Ge", "Ge", "Ge", "Ge", "Ge", "Ge", "Ge", "Ge", "Ge", "Ge", "Ge", "Ge", "Ge", "Ge", "Ge", "Ge", "Ge", "Ge", "Ge", "Ge", "Ge", "Ge", "Ge", "Ge", "Ge", "Ge", "Ge", "Ge", "Ge", "Ge", "Ge", "Ge", "Ge", "Ge", "Ge", "Ge", "Ge", "Ge", "Ge", "B", "Ni", "Ni", "Ni", "Ni", "Ni", "Ni", "Ni", "Ni", "Ni", "Ni", "Ni", "Ni", "B", "B", "B", "Ni", "Ni", "Ni", "Ni", "Ni", "Ni", "B", "B", "B", "Ni", "Ni", "Ni", "Ni", "Ni", "Ni", "Ni", "Ni", "Ni", "Ni", "Ni", "Ni", "B", "B", "B", "Ni", "Ni", "Ni", "Ni", "Ni", "Ni", "B", "B", "B", "Ni", "Ni", "Ni", "Ni", "Ni", "Ni", "Ni", "Ni", "Ni", "Ni", "Ni", "Ni", "B", "B", "B", "Ni", "Ni", "Ni", "Ni", "Ni", "Ni", "B", "B", "B", "Ni", "Ni", "Ni", "Ni", "Ni", "Ni", "Ni", "Ni", "Ni", "Ni", "Ni", "Ni", "B", "B", "B", "Ni", "Ni", "Ni", "Ni", "Ni", "Ni", "B", "B", "B", "Ni", "Ni", "Ni", "Ni", "Ni", "Ni"], "cartesian_positions_angstrom": [[4.451, 7.83, -15.866], [6.504, 9.262, -15.839], [1.105, 5.476, -15.844], [7.116, 4.074, -15.828], [3.81, 1.683, -15.803], [1.835, 0.224, -15.794], [0.726, 9.655, -15.467], [3.316, 5.816, -15.488], [6.072, 2.067, -15.457], [6.805, 6.613, -15.093], [4.213, 10.316, -15.058], [1.544, 2.803, -15.022], [4.929, 3.644, -14.817], [2.289, 7.364, -14.744], [7.618, 11.204, -14.738], [5.704, 8.19, -14.383], [0.376, 4.344, -14.337], [3.174, 0.554, -14.25], [4.639, 6.186, -14.006], [7.415, 2.419, -13.991], [5.307, 0.874, -13.959], [2.511, 4.75, -13.973], [8.0, 8.548, -13.89], [2.057, 9.971, -13.817], [1.367, 0.962, -13.494], [0.508, 6.186, -13.457], [6.027, 9.903, -13.384], [3.449, 2.424, -13.377], [4.008, 8.486, -13.361], [6.527, 4.709, -13.319], [6.423, 7.166, -12.592], [1.886, 7.884, -12.507], [0.07, 10.602, -12.507], [4.03, 10.647, -12.476], [5.755, 2.532, -12.352], [4.182, 4.568, -12.363], [1.68, 2.611, -11.981], [0.271, 4.531, -11.875], [4.024, 5.637, -10.098], [3.978, 0.066, -10.093], [7.982, 11.336, -10.1], [5.994, 1.474, -10.092], [2.046, 7.14, -10.092], [6.056, 7.031, -10.098], [1.95, 1.406, -9.896], [0.063, 5.721, -9.783], [6.006, 8.505, -8.088], [4.025, 9.966, -8.084], [2.03, 8.541, -8.056], [8.009, 9.925, -8.067], [6.012, 2.829, -8.04], [4.025, 4.273, -8.046], [2.027, 2.856, -7.964], [8.036, 4.203, -7.929], [6.02, 7.095, -6.02], [6.02, 1.419, -6.02], [2.007, 7.095, -6.02], [2.007, 1.419, -6.02], [0.0, 0.0, -6.02], [0.0, 5.676, -6.02], [4.013, 0.0, -6.02], [4.013, 5.676, -6.02], [0.0, 9.932, -4.013], [0.0, 4.257, -4.013], [4.013, 9.932, -4.013], [4.013, 4.257, -4.013], [2.007, 2.838, -4.013], [2.007, 8.514, -4.013], [6.02, 2.838, -4.013], [6.02, 8.514, -4.013], [2.007, 1.419, -2.007], [2.007, 7.095, -2.007], [6.02, 1.419, -2.007], [6.02, 7.095, -2.007], [4.013, 5.676, -2.007], [4.013, 0.0, -2.007], [0.0, 5.676, -2.007], [0.0, 0.0, -2.007], [4.013, 4.257, 0.0], [4.013, 9.932, 0.0], [0.0, 4.257, 0.0], [0.0, 9.932, 0.0], [6.02, 8.514, 0.0], [6.02, 2.838, 0.0], [2.007, 8.514, 0.0], [2.007, 2.838, 0.0], [6.02, 7.095, 2.007], [6.02, 1.419, 2.007], [2.007, 7.095, 2.007], [2.007, 1.419, 2.007], [0.0, 0.0, 2.007], [0.0, 5.676, 2.007], [4.013, 0.0, 2.007], [4.013, 5.676, 2.007], [0.0, 9.932, 4.013], [0.0, 4.257, 4.013], [4.013, 9.932, 4.013], [4.013, 4.257, 4.013], [2.007, 2.838, 4.013], [2.007, 8.514, 4.013], [6.02, 2.838, 4.013], [6.02, 8.514, 4.013], [2.007, 1.419, 6.02], [2.007, 7.095, 6.02], [6.02, 1.419, 6.02], [6.02, 7.095, 6.02], [4.013, 5.676, 6.02], [4.013, 0.0, 6.02], [0.0, 5.676, 6.02], [0.0, 0.0, 6.02], [6.021, 8.555, 7.946], [3.997, 9.9, 7.957], [6.035, 2.875, 8.021], [0.014, 9.943, 8.048], [1.997, 8.493, 8.05], [3.981, 4.237, 8.061], [0.022, 4.272, 8.092], [1.994, 2.799, 8.094], [5.968, 7.036, 9.809], [4.064, 11.348, 9.884], [6.033, 1.452, 10.008], [0.012, 11.315, 10.096], [3.976, 5.628, 10.11], [2.005, 7.126, 10.102], [2.045, 1.348, 10.112], [8.001, 5.726, 10.124], [5.787, 8.234, 11.901], [4.399, 10.179, 11.98], [5.814, 2.391, 12.31], [0.322, 10.166, 12.316], [1.917, 8.182, 12.38], [2.001, 2.1, 12.51], [4.076, 4.945, 12.563], [7.704, 5.603, 12.637], [6.916, 0.842, 13.313], [7.557, 8.047, 13.353], [7.945, 2.686, 13.382], [1.929, 4.255, 13.381], [2.664, 10.359, 13.405], [4.856, 0.487, 13.478], [5.555, 6.574, 13.489], [3.952, 2.785, 13.826], [6.083, 4.209, 13.938], [0.745, 0.452, 13.99], [3.57, 8.022, 14.012], [1.443, 6.591, 14.037], [6.745, 10.345, 14.062], [2.958, 0.85, 14.272], [5.686, 8.411, 14.386], [0.254, 4.45, 14.416], [3.747, 5.372, 14.797], [1.178, 9.082, 14.837], [6.461, 1.551, 15.027], [4.54, 9.986, 15.051], [1.814, 2.404, 15.084], [7.295, 6.121, 15.129], [5.279, 3.118, 15.51], [2.753, 6.947, 15.522], [0.062, 10.615, 15.565], [4.216, 1.173, 15.829], [2.262, 11.061, 15.832], [6.996, 8.664, 15.866], [1.562, 4.9, 15.876], [4.963, 7.267, 15.881], [7.562, 3.472, 15.928], [0.962, 7.261, 16.533], [3.554, 3.514, 16.496], [6.277, 11.023, 16.542], [2.958, 8.709, 16.525], [5.582, 4.906, 16.484], [0.279, 1.082, 16.554], [6.727, 6.882, 16.877], [1.341, 3.097, 16.879], [4.05, 10.686, 16.845], [3.19, 6.196, 17.314], [5.788, 2.463, 17.343], [0.531, 9.971, 17.35], [5.15, 9.109, 17.553], [7.804, 5.329, 17.574], [2.466, 1.551, 17.556], [1.639, 8.421, 18.026], [4.286, 4.633, 18.011], [6.928, 0.891, 18.011], [5.394, 6.612, 18.343], [0.014, 2.83, 18.354], [2.725, 10.414, 18.341], [7.413, 8.042, 18.354], [2.042, 4.262, 18.351], [4.728, 0.489, 18.338], [1.384, 6.618, 19.016], [4.032, 2.847, 19.03], [6.724, 10.41, 19.007], [3.404, 8.042, 19.013], [6.056, 4.266, 19.023], [0.712, 0.484, 19.012], [5.624, 8.425, 19.343], [0.273, 4.634, 19.357], [2.948, 0.865, 19.345], [3.802, 5.321, 19.806], [6.471, 1.545, 19.815], [1.137, 9.11, 19.81], [4.518, 9.992, 20.033], [7.197, 6.197, 20.035], [1.838, 2.425, 20.04], [2.704, 6.886, 20.501], [5.367, 3.101, 20.507], [0.022, 10.672, 20.486], [6.946, 8.69, 20.827], [1.597, 4.904, 20.84], [4.269, 1.126, 20.836], [4.931, 7.263, 20.831], [7.609, 3.482, 20.842], [2.258, 11.059, 20.834], [0.912, 7.258, 21.491], [3.593, 3.484, 21.51], [6.267, 11.051, 21.485], [2.929, 8.695, 21.497], [5.614, 4.901, 21.505], [0.27, 1.13, 21.491], [6.712, 6.87, 21.82], [1.371, 3.106, 21.836], [4.029, 10.67, 21.829], [3.183, 6.188, 22.287], [5.868, 2.409, 22.292], [0.511, 9.991, 22.271], [5.125, 9.109, 22.511], [7.822, 5.314, 22.536], [2.477, 1.55, 22.535], [1.595, 8.43, 22.957], [4.293, 4.627, 22.997], [6.979, 0.852, 22.955], [5.384, 6.611, 23.315], [0.053, 2.842, 23.336], [2.724, 10.416, 23.353], [7.371, 8.049, 23.303], [2.078, 4.249, 23.351], [4.725, 0.46, 23.337]]}, "structure_relaxed_in_r2scan": {"lattice_angstrom": [[8.027, 0.0, 0.0], [0.0, 11.351, 0.0], [2.262, 2.566, 39.734]], "species": ["Ni", "Ni", "Ni", "Ni", "Ni", "Ni", "B", "B", "B", "Ni", "Ni", "Ni", "Ni", "Ni", "Ni", "B", "B", "B", "Ni", "Ni", "Ni", "Ni", "Ni", "Ni", "Ni", "Ni", "Ni", "Ni", "Ni", "Ni", "Ge", "Ge", "Ge", "Ge", "Ge", "Ge", "Ge", "Ge", "Ge", "Ge", "Ge", "Ge", "Ge", "Ge", "Ge", "Ge", "Ge", "Ge", "Ge", "Ge", "Ge", "Ge", "Ge", "Ge", "Ge", "Ge", "Ge", "Ge", "Ge", "Ge", "Ge", "Ge", "Ge", "Ge", "Ge", "Ge", "Ge", "Ge", "Ge", "Ge", "Ge", "Ge", "Ge", "Ge", "Ge", "Ge", "Ge", "Ge", "Ge", "Ge", "Ge", "Ge", "Ge", "Ge", "Ge", "Ge", "Ge", "Ge", "Ge", "Ge", "Ge", "Ge", "Ge", "Ge", "Ge", "Ge", "Ge", "Ge", "Ge", "Ge", "Ge", "Ge", "Ge", "Ge", "Ge", "Ge", "Ge", "Ge", "Ge", "Ge", "Ge", "Ge", "Ge", "Ge", "Ge", "Ge", "Ge", "Ge", "Ge", "Ge", "Ge", "Ge", "Ge", "Ge", "Ge", "Ge", "Ge", "Ge", "Ge", "Ge", "Ge", "Ge", "Ge", "Ge", "B", "Ni", "Ni", "Ni", "Ni", "Ni", "Ni", "Ni", "Ni", "Ni", "Ni", "Ni", "Ni", "B", "B", "B", "Ni", "Ni", "Ni", "Ni", "Ni", "Ni", "B", "B", "B", "Ni", "Ni", "Ni", "Ni", "Ni", "Ni", "Ni", "Ni", "Ni", "Ni", "Ni", "Ni", "B", "B", "B", "Ni", "Ni", "Ni", "Ni", "Ni", "Ni", "B", "B", "B", "Ni", "Ni", "Ni", "Ni", "Ni", "Ni", "Ni", "Ni", "Ni", "Ni", "Ni", "Ni", "B", "B", "B", "Ni", "Ni", "Ni", "Ni", "Ni", "Ni", "B", "B", "B", "Ni", "Ni", "Ni", "Ni", "Ni", "Ni", "Ni", "Ni", "Ni", "Ni", "Ni", "Ni", "B", "B", "B", "Ni", "Ni", "Ni", "Ni", "Ni", "Ni", "B", "B", "B", "Ni", "Ni", "Ni", "Ni", "Ni", "Ni"], "cartesian_positions_angstrom": [[4.452, 7.852, -15.832], [6.499, 9.284, -15.822], [1.084, 5.494, -15.808], [7.1, 4.089, -15.802], [3.795, 1.699, -15.774], [1.827, 0.234, -15.776], [0.713, 9.68, -15.432], [3.308, 5.822, -15.454], [6.056, 2.083, -15.432], [6.81, 6.588, -15.07], [4.214, 10.304, -15.044], [1.556, 2.811, -15.005], [4.903, 3.662, -14.809], [2.285, 7.384, -14.746], [7.592, 11.246, -14.734], [5.745, 8.192, -14.36], [0.364, 4.333, -14.316], [3.178, 0.538, -14.224], [4.643, 6.178, -14.005], [7.425, 2.415, -13.977], [5.301, 0.868, -13.964], [2.515, 4.74, -13.944], [8.003, 8.522, -13.901], [2.076, 9.956, -13.819], [1.365, 0.939, -13.498], [0.526, 6.184, -13.44], [6.049, 9.915, -13.396], [3.448, 2.413, -13.341], [4.031, 8.466, -13.354], [6.542, 4.7, -13.299], [6.415, 7.165, -12.563], [1.892, 7.896, -12.487], [0.091, 10.569, -12.502], [4.053, 10.624, -12.461], [5.755, 2.522, -12.363], [4.214, 4.562, -12.355], [1.616, 2.6, -12.0], [0.295, 4.545, -11.848], [4.006, 5.628, -10.094], [3.982, 0.057, -10.091], [7.988, 11.322, -10.095], [6.003, 1.463, -10.096], [2.039, 7.146, -10.078], [6.035, 7.027, -10.077], [1.959, 1.401, -9.913], [0.046, 5.735, -9.767], [6.002, 8.513, -8.082], [4.022, 9.963, -8.077], [2.025, 8.545, -8.048], [8.007, 9.922, -8.058], [6.009, 2.827, -8.041], [4.019, 4.267, -8.04], [2.026, 2.846, -7.972], [8.035, 4.197, -7.928], [6.02, 7.095, -6.02], [6.02, 1.419, -6.02], [2.007, 7.095, -6.02], [2.007, 1.419, -6.02], [0.0, 0.0, -6.02], [0.0, 5.676, -6.02], [4.013, 0.0, -6.02], [4.013, 5.676, -6.02], [0.0, 9.932, -4.013], [0.0, 4.257, -4.013], [4.013, 9.932, -4.013], [4.013, 4.257, -4.013], [2.007, 2.838, -4.013], [2.007, 8.514, -4.013], [6.02, 2.838, -4.013], [6.02, 8.514, -4.013], [2.007, 1.419, -2.007], [2.007, 7.095, -2.007], [6.02, 1.419, -2.007], [6.02, 7.095, -2.007], [4.013, 5.676, -2.007], [4.013, 0.0, -2.007], [0.0, 5.676, -2.007], [0.0, 0.0, -2.007], [4.013, 4.257, 0.0], [4.013, 9.932, 0.0], [0.0, 4.257, 0.0], [0.0, 9.932, 0.0], [6.02, 8.514, 0.0], [6.02, 2.838, 0.0], [2.007, 8.514, 0.0], [2.007, 2.838, 0.0], [6.02, 7.095, 2.007], [6.02, 1.419, 2.007], [2.007, 7.095, 2.007], [2.007, 1.419, 2.007], [0.0, 0.0, 2.007], [0.0, 5.676, 2.007], [4.013, 0.0, 2.007], [4.013, 5.676, 2.007], [0.0, 9.932, 4.013], [0.0, 4.257, 4.013], [4.013, 9.932, 4.013], [4.013, 4.257, 4.013], [2.007, 2.838, 4.013], [2.007, 8.514, 4.013], [6.02, 2.838, 4.013], [6.02, 8.514, 4.013], [2.007, 1.419, 6.02], [2.007, 7.095, 6.02], [6.02, 1.419, 6.02], [6.02, 7.095, 6.02], [4.013, 5.676, 6.02], [4.013, 0.0, 6.02], [0.0, 5.676, 6.02], [0.0, 0.0, 6.02], [6.017, 8.559, 7.946], [3.996, 9.912, 7.969], [6.036, 2.87, 8.023], [0.009, 9.948, 8.053], [1.998, 8.5, 8.048], [3.987, 4.232, 8.056], [0.024, 4.265, 8.09], [1.997, 2.801, 8.091], [5.98, 7.031, 9.804], [4.05, 11.356, 9.912], [6.026, 1.463, 10.028], [0.002, 11.317, 10.115], [3.985, 5.618, 10.103], [2.021, 7.133, 10.106], [2.034, 1.358, 10.122], [8.016, 5.729, 10.113], [5.766, 8.227, 11.889], [4.436, 10.18, 12.012], [5.798, 2.418, 12.334], [0.323, 10.169, 12.348], [1.882, 8.176, 12.389], [2.009, 2.128, 12.514], [4.079, 4.926, 12.548], [7.685, 5.595, 12.622], [6.917, 0.862, 13.314], [7.546, 8.058, 13.342], [7.936, 2.694, 13.39], [1.942, 4.268, 13.409], [2.649, 10.378, 13.386], [4.854, 0.506, 13.492], [5.534, 6.579, 13.482], [3.953, 2.786, 13.861], [6.081, 4.231, 13.949], [0.732, 0.47, 14.009], [3.56, 8.041, 14.006], [1.437, 6.582, 14.05], [6.73, 10.363, 14.062], [2.946, 0.865, 14.278], [5.69, 8.412, 14.382], [0.236, 4.471, 14.405], [3.75, 5.36, 14.81], [1.199, 9.062, 14.856], [6.475, 1.526, 15.044], [4.53, 9.987, 15.053], [1.807, 2.417, 15.091], [7.286, 6.15, 15.125], [5.295, 3.113, 15.502], [2.754, 6.943, 15.51], [0.079, 10.603, 15.552], [4.234, 1.156, 15.837], [2.284, 11.044, 15.82], [7.01, 8.645, 15.853], [1.568, 4.882, 15.867], [4.975, 7.25, 15.865], [7.574, 3.456, 15.918], [0.966, 7.251, 16.527], [3.56, 3.504, 16.494], [6.287, 10.995, 16.55], [2.968, 8.693, 16.53], [5.588, 4.907, 16.487], [0.287, 1.071, 16.552], [6.724, 6.877, 16.881], [1.341, 3.095, 16.886], [4.053, 10.678, 16.852], [3.188, 6.195, 17.3], [5.785, 2.472, 17.341], [0.534, 9.978, 17.343], [5.156, 9.094, 17.534], [7.806, 5.321, 17.555], [2.47, 1.541, 17.538], [1.629, 8.424, 18.015], [4.282, 4.635, 17.998], [6.922, 0.895, 17.996], [5.384, 6.622, 18.334], [0.003, 2.837, 18.34], [2.72, 10.42, 18.33], [7.408, 8.054, 18.335], [2.034, 4.273, 18.338], [4.724, 0.502, 18.324], [1.378, 6.621, 19.0], [4.024, 2.854, 19.015], [6.719, 10.414, 18.996], [3.395, 8.051, 19.0], [6.049, 4.278, 19.009], [0.707, 0.492, 19.0], [5.622, 8.429, 19.33], [0.262, 4.641, 19.34], [2.938, 0.868, 19.331], [3.801, 5.323, 19.792], [6.475, 1.537, 19.803], [1.134, 9.106, 19.798], [4.514, 9.995, 20.011], [7.193, 6.208, 20.01], [1.832, 2.432, 20.012], [2.704, 6.885, 20.479], [5.376, 3.099, 20.481], [0.026, 10.67, 20.465], [6.949, 8.687, 20.808], [1.6, 4.9, 20.811], [4.271, 1.12, 20.811], [4.934, 7.259, 20.809], [7.607, 3.477, 20.813], [2.26, 11.052, 20.815], [0.913, 7.247, 21.469], [3.599, 3.473, 21.478], [6.272, 11.043, 21.461], [2.933, 8.69, 21.472], [5.613, 4.9, 21.484], [0.276, 1.126, 21.462], [6.715, 6.865, 21.797], [1.369, 3.106, 21.809], [4.03, 10.671, 21.805], [3.178, 6.199, 22.267], [5.859, 2.418, 22.272], [0.503, 10.003, 22.256], [5.123, 9.115, 22.49], [7.818, 5.304, 22.497], [2.48, 1.549, 22.502], [1.587, 8.434, 22.911], [4.282, 4.625, 22.955], [6.979, 0.859, 22.91], [5.368, 6.629, 23.272], [0.042, 2.851, 23.291], [2.717, 10.422, 23.316], [7.364, 8.056, 23.269], [2.069, 4.27, 23.297], [4.722, 0.467, 23.303]]}}], "notes_on_the_results": {"notes": ["at hole barriers under 0.02 eV the Fermi level is inside r²SCAN's own valence band, whose holes may hold the barrier up", "in 1 of its 2 cells the two crystals have mixed, so the interface isn't abrupt: the barrier there is that of the mixed layer found, and not of the contact's own crystal and face, and the interface energy includes the heat of that reaction, as far as this thin cell and short search let it go", "the search could add or remove atoms at the chemical potentials given, as if from a reservoir, and the interface energy includes what that gained; had the two crystals been their only source, with pure elements left over, the same cells would give 0.89 J/m², or less if those elements reacted in turn"]}, "run_times": ["structure search with the learned potential PET-MAD, 3 runs (174 to 278 atoms): 1,020 to 1,473 s each on 16 vCPUs (AMD EPYC, Intel Xeon).", "r²SCAN relaxation in our DFT code, 2 runs (237 to 278 atoms): 320 to 446 s each on 60 vCPUs (AMD EPYC, Intel Xeon).", "r²SCAN single point in our DFT code (278 atoms): 2,785 s on 60 vCPUs (Intel Xeon).", "r²SCAN single point in our DFT code (237 atoms): 251 s on 60 vCPUs (Intel Xeon)."]}